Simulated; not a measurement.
{"formula": "Zr2Pd2Au", "space_group": "Cmcm", "property": "surface energy and work function", "of": {"face": "(1 0 0)", "termination": "half a plane of Au, with Zr at 1.70 Å beneath it as cut"}, "method": {"name": "r²SCAN on a slab", "program": "dft", "known_error": "In our r²SCAN tests, work functions were 0.2 eV too low on average and up to 0.7 (37 faces of 16 crystals), and five elements' mean surface energies within 21% of measurement; compounds' are untested."}, "notes": ["The surface stress is rough: in our test on one face of a metal, it went from 0.8 to 1.9 N/m with the mesh and the thickness.", "The cut leaves half of one plane on each side, and a face that ends in a whole plane can have very different values.", "The cut breaks 32.7 Zr–Au (2.89 to 3.14 Å), 8.2 Pd–Au (2.97 Å) and 8.2 Zr–Zr (3.40 Å) bonds per nm², for the two new faces together.", "The slab is bare and stoichiometric. A learned potential (PET-OMat) chose its cut and starting positions, from which r²SCAN relaxed it. A reconstruction may have been missed, and no other thickness was tried.", "The values leave out spin–orbit coupling."], "structure": {"cell": {"a": 14.987, "b": 4.981, "c": 4.907}, "sites": [["Zr", "8g", 0.1133, 0.2353, 0.25], ["Pd", "8g", 0.1982, 0.7271, 0.25], ["Au", "4c", 0, 0.7049, 0.25]], "relaxed_in": "r²SCAN", "starting_structure": "a calculated one, made by putting other elements into a structure from the Materials Project or the Crystallography Open Database and relaxing it with the learned potential PET-OMat", "slab": {"atoms": 40, "thickness_A": 15.0, "surface_cell": {"a": 4.91, "b": 9.96, "gamma": 90.0}}}, "values": {"surface_energy_J_per_m2": 1.77, "work_function_eV": 4.5, "tensile_surface_stress_averaged_over_directions_N_per_m": 1.8, "outer_atoms_move_out_from_slab_middle_A": {"Au": -0.15}}, "ground_state": {"method": "r²SCAN", "program": "dft", "energy_above_hull_meV_per_atom": 37, "magnetic_order": "none"}, "notes_on_the_results": {"notes": ["Another cut of this face gives 1.85 J/m²."]}, "run_times": {"this_property": ["The learned potential PET-OMat, first guess at the structure, which DFT may not use (10 atoms): 14 s on 4 vCPUs (Intel Xeon).", "The learned potential PET-OMat, screening and relaxations of candidate slabs, 4 runs (at most 112 atoms): from 33 s (1 face) to 2.0 min (14 faces) on 16 vCPUs, summing to 3.9 min.", "r²SCAN relaxation in a fixed cell, 4 runs (cell with vacuum): from 28 s (20 atoms, 64 k-points, 5 steps) to 56 s (30 atoms, 64 k-points, 5 steps) on 16 vCPUs, summing to 2.7 min.", "r²SCAN single point, 4 runs: from 74 s (10 atoms, 1,694 k-points) to 1.8 min (30 atoms, 121 k-points, cell with vacuum) on 4 vCPUs, summing to 5.8 min.", "r²SCAN single point, 4 runs: from 29 s (20 atoms, 648 k-points) to 47 s (40 atoms, 72 k-points, cell with vacuum) on 16 vCPUs, summing to 2.5 min.", "Together these used 2.8 vCPU-hours.", "These runs were for 4 cuts of its faces together."]}}